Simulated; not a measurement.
{"formula": "CdGa4As4S", "space_group": "R3m", "property": "point defect", "of": {"defect": "As on S's site"}, "method": {"name": "DD-RSH-CAM supercell at one k-point, with the atoms held where r²SCAN left them after a search in PBEsol, and corrected for its size", "program": "VASP 6.6.1, with our DFT code for the band gap and the permittivities, and pydefect 0.10.1 for the correction", "known_error": "This sort of defect wasn't checked systematically, but donors' levels deeper than 0.1 eV were 0.4 eV from measured ones on average, and anion vacancies' 0.2 eV."}, "notes": ["Charges from +1 to −1 were calculated, in a supercell of 70 atoms whose images lie 10.6 Å apart. There, at one mean-value k-point, away from Γ, VASP relaxed eight defect structures with PBEsol, and then, with r²SCAN, the best at each charge that the defect held. A relaxation stops, often at its first step in the second functional, once it is predicted to gain under 4 meV more in the first or 8 meV in the second, and that gain is counted. One that runs out of steps may have up to 50 meV left. The size correction (after Kumagai and Oba) uses a static permittivity of 12.7 to 13.0 by axis.", "Only the nearest neighbours are listed, so longer bonds may be left out.", "A shallow level's depth isn't the hybrid's own, since the model takes its mass and permittivity from the study in r²SCAN."], "caution": "Some of these results are doubtful; see the notes after them.", "structure": {"cell": {"a": 4.02, "c": 49.762}, "sites": [["Cd", "3a", 0, 0, 0], ["Ga", "3a", 0, 0, 0.1997], ["Ga", "3a", 0, 0, 0.4016], ["Ga", "3a", 0, 0, 0.5984], ["Ga", "3a", 0, 0, 0.8006], ["As", "3a", 0, 0, 0.0521], ["As", "3a", 0, 0, 0.2492], ["As", "3a", 0, 0, 0.4512], ["As", "3a", 0, 0, 0.8502], ["S", "3a", 0, 0, 0.6447]], "relaxed_in": "r²SCAN", "starting_structure": "a calculated one from the Materials Project"}, "values": {"host_band_gap_eV": 1.42, "stable_charges": [0, -1], "transition_levels": [{"charges": "0/-1", "above_valence_band_eV": 0.04, "below_conduction_band_eV": 1.39, "kind": "shallow acceptor"}]}, "ground_state": {"method": "r²SCAN", "program": "our DFT code", "energy_above_hull_meV_per_atom": 7, "magnetic_order": "none"}, "notes_on_the_results": {"notes": ["VASP then ran DD-RSH-CAM on two of the defect's structures and on the perfect cell, with the atoms held. Those are the states that were stable in r²SCAN or might become so, and the hybrid hasn't tested any other charge. The valence-band top is the perfect cell's highest level, moved by r²SCAN's step from its k-point to the true top, and the gap of 1.4 eV is DD-RSH-CAM's by our DFT code. DD-RSH-CAM's share of exact exchange falls from 100% at short range to 10% at long range, which is the inverse of the crystal's electronic permittivity, and is half way between at 0.4 Å.", "As the Fermi level rises through the gap, the defect's charge goes from 0 to −1. (0/−1) is shallow: no deeper state of its hole was found, and a hydrogen-like model with a calculated band mass of 0.44 free-electron masses binds it by roughly 0.036 eV. No positive state was found to be stable in the gap.", "Counting from the valence-band top, the study from r²SCAN's energies, in HSE06's gap of 1.2 eV, has (0/−1) shallow, about 0.036 eV from the valence-band top by a hydrogen-like model.", "At a charge of −1, it has 1 Ga at 2.34 Å and 3 Cd at 2.55 Å, where S had 1 Ga at 2.30 Å and 3 Cd at 2.56 Å.", "In DD-RSH-CAM some of the charge is in a band at a charge of 0, so that state is left out.", "These further numbers aren't settled. A state at a charge of 0 isn't counted, since some of the charge is in a band. If it is counted, then by DD-RSH-CAM's own states, at 0 and −1, (0/−1) lies 0.13 eV above the valence-band top. The energy of so spread a hole depends on the cell. At its one k-point, the perfect crystal's highest filled level lies 0.21 eV below the valence-band top, and the hole gains up to 0.15 eV by exchange with itself.", "The remaining notes are on the crystal's structure and ground state.", "At its size, the gap in r²SCAN is typically 20 to 40% too narrow, by our tests, and can be under half the real one."]}, "run_times": {"this_property": ["Our DFT code, r²SCAN DFPT permittivity and Born charges with their ground state (10 atoms, 121 k-points, 484-point k-mesh for the density and further k-points of its own for the field's response): 2.8 min on 16 vCPUs (AMD EPYC).", "Our DFT code, RPA@r²SCAN dielectric matrix at one q-point with its ground state (10 atoms, 4 k-points, 968 empty bands, 150 eV screening cutoff): 18 s on 16 vCPUs (AMD EPYC).", "Our DFT code, DD-RSH-CAM single point (10 atoms, 100 k-points): 74 min on 16 vCPUs (AMD EPYC).", "Our DFT code, r²SCAN single point (10 atoms, 49 k-points): 11 s on 4 vCPUs (AMD EPYC).", "Our DFT code, HSE06 single point (10 atoms, 100 k-points): 47 min on 16 vCPUs (AMD EPYC).", "Our DFT code, r²SCAN single point with band energies (10 atoms, 100 k-points, bands at 4 k-points): 13 s on 4 vCPUs (AMD EPYC).", "Our DFT code, r²SCAN DFPT Γ-point phonons, permittivity and Born charges with their ground state (10 atoms, 121 k-points, 484-point k-mesh for the density and further k-points of its own for the field's response): 3.7 min on 16 vCPUs (AMD EPYC).", "pydefect, finite-size charge corrections, 8 runs: 2 to 3 s each on 4 vCPUs, summing to 20 s.", "Its runs, timed or not, include those on the perfect crystal, and the semilocal search for the defect's structures."]}}